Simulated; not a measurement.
{"formula": "Rh4CuIn3", "space_group": "P4/mmm", "property": "orbital make-up of the electronic states", "method": {"name": "r²SCAN, with Löwdin's projections of the states", "program": "our DFT code", "known_error": "In our tests on 61 crystals, our DFT code and VASP agreed within 0.05 eV on a centre and 1 point on a share nine times in ten, but another choice of orbitals often changes a share by 10 to 60% of itself, and typically moves a centre by 0.1 eV, or by 0.3 for an early metal's d and 0.7 for a metal's p."}, "notes": ["Our DFT code projects the states on free atoms' orbitals, made orthogonal by Löwdin's method, and our own script averages over energy, so counts and shares are approximate.", "A shell's centre is the mean energy of the middle 80% of its filled states, over all its element's atoms, and its marks are the means around their 10% and 90% points. Its count includes its share of the bonds, so a formally empty shell has one too.", "Energies are from the Fermi level, and states are counted down to −12 eV, or −17 for In 5s and In 5p. A shell may have gaps between its marks, so its centre is a mean and needn't be a level. Weight in a distant band can pull a mark far out, and the centre too.", "Densities of states are of both spins, and are converged to about 5%, except beside narrow peaks and in dips. Those at the Fermi level are averaged over about 0.1 eV, so beside a steep edge they take in its tail.", "The rest of the states lies in shells that aren't named, such as most elements' outer s, or in no orbital, as between the atoms. Most metals' empty p shells aren't projected on, so their neighbours' counts and shares take in part of that weight.", "These states are calculated without spin–orbit coupling, which would split In 5p."], "structure": {"cell": {"a": 4.45, "c": 6.267}, "sites": [["Rh", "4i", 0, 0.5, 0.2437], ["Cu", "1a", 0, 0, 0], ["In", "1b", 0, 0, 0.5], ["In", "1c", 0.5, 0.5, 0], ["In", "1d", 0.5, 0.5, 0.5]], "relaxed_in": "r²SCAN", "starting_structure": "a calculated one from the Alexandria database"}, "values": {"filled_shells": {"Rh 4d": {"electrons_per_atom": 8.5, "centre_eV": -2.12, "lower_mark_eV": -4.1, "upper_mark_eV": -0.7}, "Cu 3d": {"electrons_per_atom": 9.7, "centre_eV": -2.09, "lower_mark_eV": -3.4, "upper_mark_eV": -0.8}, "In 5s": {"electrons_per_atom": 1.0, "centre_eV": -6.58, "lower_mark_eV": -8.8, "upper_mark_eV": -3.3}, "In 5p": {"electrons_per_atom": 2.0, "centre_eV": -3.81, "lower_mark_eV": -7.2, "upper_mark_eV": -1.3}}, "states_at_the_fermi_level_per_eV_per_atom": 0.41, "mean_states_per_eV_per_atom_in_ranges_from_the_fermi_level": {"−1.5 to 0 eV": 1.31, "−0.3 to 0 eV": 0.54, "0 to 0.3 eV": 0.26, "0 to 1.5 eV": 0.36}, "shares_at_the_fermi_level_percent": {"Rh 4d": 77, "In 5p": 10, "Cu 3d": 7, "In 5s": 2, "the rest": 4}, "states_at_the_fermi_level_per_eV_per_atom_of_its_element": {"Rh 4d": 0.63, "Cu 3d": 0.24, "In 5s": 0.017, "In 5p": 0.11}}, "ground_state": {"method": "r²SCAN", "program": "our DFT code", "energy_above_hull_meV_per_atom": 11, "magnetic_order": "none"}, "notes_on_the_results": {"notes": ["Within 1.5 eV of the Fermi level the density of states, per eV and atom and averaged over about 0.1 eV, is highest (2.36) at the lower end of that range. Within 1.5 eV of the Fermi level it is lowest (0.17) at +0.35 eV."]}, "run_times": {"this_property": ["Our DFT code, r²SCAN single point with density of states (8 atoms, 384 k-points, 2,475-point k-mesh for the density of states): 15 s on 16 vCPUs (AMD EPYC)."]}}